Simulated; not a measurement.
{"material": "amorphous Ta₆₁Al₂₂Si₁₇ oxide", "family": "optical oxide films and glasses", "design": {"base": "Ta", "second": "Al", "second_percent": 22, "third": "Si", "third_percent": 17, "fourth": null, "fourth_percent": 0}, "nominal_atomic_percent": {"Al": 6.89, "O": 68.7, "Si": 5.32, "Ta": 19.09}, "method": "One cell of this glass, which learned potentials quenched from the melt and DFT then relaxed. One cell's values scatter about the glass's. Springs kept the hot anions from pairing. So fast a quench leaves more disorder than a real glass has, and the composition may really crystallise or unmix. VASP then calculated the cells in r²SCAN+rVV10 at one k-point, without spin. A cell counts as relaxed if no force is over 0.15 eV/Å. A learned potential proposes how the ions follow a strain or a field, and directions in which it slides are pinned. That can leave one cell's modulus a fifth too high. The moduli are Voigt's averages, an upper bound. Neighbours are counted within 1.32 times the cation's usual distance to its three nearest anions, and their means are over the cations. The mean bond length averages each kind of bond's median. The formation energy is from the elements' crystals and molecules, whose runs had their own cutoff and k-meshes, with no correction. The electrons' responses are plain r²SCAN's. The spectrum is of independent electrons on a finer mesh, with the empty bands raised by HSE06's shift. Tauc's line is fitted where α is 30,000 to 200,000 per cm, and no gap is given where it ends well below the cells' lowest transitions. The index is at 633 nm, from ε∞ in a finite field, with that spectrum's dispersion.", "check_against_measurements": {"summary": "Against measurements on dense films and bulk glasses of oxides and oxynitrides, this method's mean error, and its root-mean-square error in a change, were: density 1% low and 5% (45 cases); Young's modulus 18% low and 21% (29 cases); index 1% high and 3% (34 cases); dielectric constant κ 3% low and 37% (76 cases); Tauc gap 13% low and 23% (31 cases, and 1 with no value). Over amorphous materials of all sorts, they were 1% high and 2% for 50 bond lengths, and 1% high and 13% for 53 coordination numbers. No formation energy or thermal conductivity was compared.", "properties": {"density": {"bar": "met", "least_change_taken_as_resolved": "12%"}, "Young's modulus": {"bar": "missed, with an error in a change of 21% (23% among films), against a bar of 11% and 64% for predicting no change", "least_change_taken_as_resolved": "26%"}, "refractive index": {"bar": "missed, with an error in a change of 4.1% among films, against a bar of 3.5% and 19% for predicting no change", "least_change_taken_as_resolved": "7%"}, "dielectric constant κ": {"bar": "missed, with an error in a change of 37% (45% among films), against a bar of 15% and 90% for predicting no change", "least_change_taken_as_resolved": "57%"}, "Tauc gap": {"bar": "missed, with an error in a change of 23%, against a bar of 9% and 39% for predicting no change", "least_change_taken_as_resolved": "26%"}, "mean bond length": {"bar": "missed, with an error in a change of 2.7% among films, against a bar of 2% and 22% for predicting no change", "least_change_taken_as_resolved": "4%"}, "mean coordination number": {"bar": "missed, with an error in a change of 13% (15% among films), against a bar of 10% and 69% for predicting no change", "least_change_taken_as_resolved": "17%"}}}, "atoms_in_the_cell": {"Al": 7, "O": 68, "Si": 5, "Ta": 19}, "density_g_per_cm3": 6.148, "mean_coordination": 4.839, "mean_bond_length_angstrom": 1.867, "formation_energy_ev_per_atom": -3.013, "static_dielectric_constant": 11.66, "refractive_index": 1.922, "tauc_gap_ev": 4.942, "electronic_dielectric_constant": 3.575, "hse06_gap_between_levels_at_gamma_ev": 4.505, "failures": ["It gave no elastic constants. They came out unstable, which this method's noise can cause."], "structure_from_the_learned_potential": {"cubic_cell_side_angstrom": 11.054, "positions_angstrom": {"Al": [[0.05, 10.2, 1.011], [4.018, 9.401, 4.593], [8.457, 3.637, 3.434], [0.045, 6.99, 4.023], [3.499, 3.319, 9.516], [0.056, 8.409, 9.563], [3.102, 1.17, 3.803]], "O": [[6.933, 8.131, 8.511], [2.886, 6.326, 1.686], [5.653, 0.448, 2.283], [2.444, 0.233, 7.897], [3.025, 5.16, 6.068], [7.112, 7.54, 2.999], [8.453, 5.156, 2.346], [1.367, 3.926, 4.716], [2.487, 6.813, 8.275], [0.093, 5.524, 3.047], [6.239, 8.468, 10.899], [5.245, 3.45, 9.52], [3.84, 8.878, 2.896], [2.178, 3.783, 1.899], [7.862, 10.368, 3.492], [0.094, 2.773, 9.544], [0.172, 0.775, 0.351], [4.51, 2.926, 0.993], [4.858, 4.685, 3.094], [0.886, 6.996, 10.223], [5.459, 0.747, 8.488], [0.685, 4.535, 7.642], [10.057, 2.727, 3.31], [9.585, 3.153, 7.43], [8.027, 9.729, 0.943], [9.39, 1.337, 5.373], [7.778, 6.453, 10.251], [0.347, 10.533, 5.328], [10.198, 9.222, 10.871], [7.706, 1.321, 7.424], [7.965, 10.176, 9.419], [4.239, 2.435, 4.245], [7.011, 7.03, 5.875], [9.064, 7.139, 1.082], [10.337, 3.85, 0.891], [0.658, 9.356, 8.183], [3.128, 3.098, 7.836], [3.378, 8.108, 5.623], [8.72, 1.54, 1.41], [5.895, 4.265, 5.433], [3.088, 0.775, 2.075], [9.038, 6.136, 7.009], [8.686, 1.869, 9.835], [5.285, 5.44, 0.34], [7.146, 4.615, 8.007], [9.478, 8.005, 8.919], [9.872, 4.983, 9.535], [0.662, 6.915, 5.654], [6.472, 0.849, 11.047], [1.067, 1.837, 6.446], [3.225, 10.881, 4.839], [4.321, 9.279, 8.454], [9.403, 7.423, 3.806], [8.591, 9.11, 5.992], [4.121, 10.441, 10.835], [6.859, 2.912, 3.403], [3.434, 7.506, 10.537], [5.201, 6.255, 8.851], [7.676, 4.063, 10.982], [10.523, 10.697, 2.648], [8.567, 4.426, 4.994], [3.367, 1.649, 10.16], [10.186, 0.581, 7.762], [1.588, 9.392, 0.835], [1.147, 8.048, 3.182], [1.306, 1.644, 3.66], [2.778, 4.86, 10.194], [5.759, 9.337, 4.908]], "Si": [[8.498, 6.795, 2.604], [2.353, 6.425, 9.863], [5.46, 3.466, 4.06], [9.203, 1.642, 6.95], [10.528, 3.883, 8.532]], "Ta": [[7.412, 8.811, 4.453], [3.871, 0.036, 9.065], [9.035, 5.257, 0.185], [7.39, 5.16, 6.209], [2.472, 8.154, 1.931], [6.306, 4.904, 9.744], [5.04, 7.966, 9.57], [7.456, 0.212, 1.776], [8.177, 8.489, 10.481], [7.254, 0.78, 9.244], [1.868, 3.532, 6.572], [4.417, 1.024, 0.881], [8.351, 7.799, 7.335], [0.701, 3.789, 3.02], [10.088, 2.144, 0.007], [0.747, 10.937, 7.134], [2.36, 6.82, 6.407], [10.75, 0.794, 4.072], [3.954, 4.717, 1.48]]}}, "structure_relaxed_by_dft": {"cubic_cell_side_angstrom": 10.945, "positions_angstrom": {"Al": [[0.096, 10.133, 0.967], [3.976, 9.284, 4.504], [8.343, 3.599, 3.369], [0.098, 7.024, 3.903], [3.478, 3.229, 9.457], [0.087, 8.334, 9.518], [3.006, 1.113, 3.783]], "O": [[6.817, 8.058, 8.477], [2.843, 6.216, 1.788], [5.562, 0.366, 2.324], [2.384, 0.261, 7.783], [3.071, 5.097, 5.999], [7.021, 7.517, 2.968], [8.353, 5.132, 2.317], [1.356, 3.952, 4.627], [2.46, 6.732, 8.252], [0.088, 5.542, 2.953], [6.179, 8.371, 10.893], [5.239, 3.328, 9.47], [3.817, 8.808, 2.79], [2.153, 3.68, 1.833], [7.867, 10.348, 3.518], [0.133, 2.777, 9.396], [0.216, 0.82, 0.33], [4.459, 2.837, 1.031], [4.81, 4.609, 3.148], [0.834, 6.869, 10.212], [5.35, 0.717, 8.349], [0.711, 4.513, 7.476], [9.94, 2.725, 3.259], [9.467, 3.152, 7.311], [7.94, 9.714, 0.968], [9.226, 1.337, 5.279], [7.708, 6.399, 10.17], [0.276, 10.374, 5.209], [10.073, 9.183, 10.764], [7.57, 1.341, 7.324], [7.851, 10.114, 9.327], [4.141, 2.363, 4.273], [6.927, 6.956, 5.85], [9.005, 7.132, 1.087], [10.33, 3.865, 0.889], [0.669, 9.22, 8.091], [3.105, 3.033, 7.776], [3.424, 7.98, 5.552], [8.639, 1.625, 1.378], [5.858, 4.124, 5.459], [3.007, 0.661, 2.072], [8.988, 6.073, 6.951], [8.612, 1.869, 9.697], [5.266, 5.365, 0.407], [7.106, 4.566, 7.993], [9.397, 7.924, 8.867], [9.814, 4.978, 9.403], [0.718, 6.898, 5.527], [6.387, 0.889, 0.03], [1.022, 1.8, 6.304], [3.109, 10.714, 4.827], [4.207, 9.112, 8.343], [9.314, 7.414, 3.788], [8.521, 9.059, 5.99], [4.132, 10.237, 10.718], [6.772, 2.8, 3.366], [3.354, 7.416, 10.568], [5.115, 6.166, 8.862], [7.7, 4.017, 10.895], [10.412, 10.579, 2.564], [8.49, 4.405, 4.908], [3.303, 1.561, 10.093], [10.061, 0.56, 7.652], [1.599, 9.326, 0.603], [1.118, 8.068, 2.951], [1.262, 1.64, 3.601], [2.768, 4.766, 10.153], [5.708, 9.306, 4.854]], "Si": [[8.407, 6.764, 2.593], [2.311, 6.317, 9.824], [5.392, 3.366, 4.08], [9.076, 1.634, 6.858], [10.447, 3.881, 8.384]], "Ta": [[7.371, 8.771, 4.429], [3.793, 10.925, 8.95], [9.032, 5.271, 0.179], [7.344, 5.09, 6.181], [2.509, 8.089, 1.734], [6.271, 4.819, 9.726], [4.985, 7.894, 9.539], [7.381, 0.293, 1.822], [8.09, 8.456, 10.409], [7.128, 0.832, 9.15], [1.904, 3.468, 6.446], [4.356, 0.933, 0.892], [8.264, 7.727, 7.302], [0.663, 3.79, 2.931], [10.013, 2.173, 10.924], [0.717, 10.79, 7.004], [2.372, 6.741, 6.36], [10.592, 0.79, 3.997], [3.914, 4.632, 1.521]]}}, "run_times": ["melt and quench on the learned potential PET-MAD-S 1.6 (with VASP's single points, to correct its pressure), 6 runs (99 to 102 atoms): 7,012 to 7,991 s each on 4 vCPUs (AMD EPYC).", "r²SCAN+rVV10 relaxation in VASP, 6 runs (99 to 102 atoms): 505 to 1,620 s each on 16 vCPUs (AMD EPYC, Intel Xeon).", "r²SCAN response to a field in VASP, 4 runs (99 to 102 atoms): 1,132 to 3,382 s each on 16 vCPUs (AMD EPYC, Intel Xeon).", "r²SCAN+rVV10 force constants in VASP, 4 runs (99 to 102 atoms): 621 to 1,437 s each on 16 vCPUs (AMD EPYC, Intel Xeon).", "r²SCAN+rVV10 elastic constants in VASP, with no result: 1,439 s on 16 vCPUs (AMD EPYC).", "HSE06 levels in VASP, 4 runs (99 to 102 atoms): 188 to 247 s each on 16 vCPUs (AMD EPYC, Intel Xeon).", "r²SCAN optical spectrum in VASP, 4 runs (99 to 102 atoms): 637 to 882 s each on 16 vCPUs (AMD EPYC, Intel Xeon).", "r²SCAN+rVV10 elastic constants in VASP, 5 runs (99 to 102 atoms): 823 to 2,898 s each on 16 vCPUs (AMD EPYC, Intel Xeon).", "r²SCAN response to a field in VASP (again, by damped steps, as the Born charges had missed their sum rule) (102 atoms): 1,519 s on 16 vCPUs (Intel Xeon)."]}